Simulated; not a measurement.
{"formula": "MgTiRhGa", "space_group": "F-43m", "property": "electronic permittivity and Born charges", "method": {"name": "HSE06 perturbation theory, with the ions held, on the structure from r²SCAN", "program": "dft", "known_error": "In our tests of HSE06 on 19 crystals without moments, the electronic permittivity was typically 2% from the measured one, and at worst 35% too low."}, "notes": ["The indices and the reflectance, at normal incidence, hold well below the gap and above the vibrations, and the polarisability is by Clausius and Mossotti's relation.", "The structure's stability wasn't tested in HSE06.", "The remaining notes are on the crystal's structure and ground state.", "In an intermetallic compound, boride, carbide or silicide of a transition metal, the gap in r²SCAN can be too wide as well as too narrow."], "caution": "Some of these results are doubtful; see the notes after them.", "values": {"electronic_permittivity": 20.0, "refractive_index": 4.48, "principal_refractive_indices": [4.477, 4.477, 4.477], "birefringence": 0.0, "reflectance_below_the_gap": 0.403, "electronic_polarisability_Å3_per_formula_unit": 12.3, "electronic_permittivity_tensor": [[20.0, 0, 0], [0, 20.0, 0], [0, 0, 20.0]], "born_charges_e": [{"site": "Mg", "mean": 2.28}, {"site": "Ti", "mean": 2.41}, {"site": "Rh", "mean": -5.97}, {"site": "Ga", "mean": 1.29}]}, "structure": {"cell": {"a": 6.202}, "sites": [["Mg", "4a", 0, 0, 0], ["Ti", "4c", 0.25, 0.25, 0.25], ["Rh", "4b", 0.5, 0.5, 0.5], ["Ga", "4d", 0.75, 0.75, 0.75]], "relaxed_in": "r²SCAN", "starting_structure": "a calculated one from the Open Quantum Materials Database"}, "ground_state": {"method": "r²SCAN", "program": "dft", "energy_above_hull_meV_per_atom": 65, "magnetic_order": "none"}, "notes_on_the_results": {"notes": ["Where the gap without exact exchange is narrow or closed, as it is here, HSE06's electronic permittivity can be far off."]}, "run_times": {"this_property": ["HSE06 single point (4 atoms, 5×5×5 k-mesh): 13 s on 16 vCPUs (Intel Xeon).", "HSE06 DFPT permittivity and Born charges with their ground state (4 atoms, 5×5×5 k-mesh, further k-points of its own for the field's response): 28 s on 16 vCPUs (Intel Xeon).", "Together these used 11 vCPU-minutes."]}}